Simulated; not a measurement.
{"formula": "Ba2OsO5(OH)", "space_group": "Cm", "property": "relaxed structure and formation energy", "method": {"name": "r²SCAN", "program": "dft", "known_error": "On oxides and halides in our tests, it missed measured formation enthalpies by 0.07 eV per atom and volumes by 1% on average. Its competing phases and elements may have used any of our builds. Put on one zero, their energies agreed within 0.13 meV per atom in nine of ten, but about one magnetic run in fifty ended in another state."}, "notes": ["A learned potential took the relaxation's first steps, and DFT finished it. No distortion of lower symmetry was looked for, except any that an order of spins or orbitals brings, so the crystal may be unstable against one.", "The values with spin–orbit coupling rest on a further run, with no atom moved and the spins started along c. All the others leave it out.", "The hull is built from a list of measured and predicted phases of these elements, in the same method. Most of those were relaxed by a learned potential and then loosely by DFT, which in a few left the potential's cell as it was.", "In our tests the cohesive energies of 22 transition metals missed by 0.4 eV per atom on average, and a compound carries its elements' errors in proportion.", "A label such as O1 counts that element's sites, in the structure's order.", "The formation energy is relative to bcc Ba, hcp Os, O₂ molecules and H₂ molecules.", "Our list of phases has no other structure of this formula, so none was compared.", "Its gap is called direct or indirect in the zone of the magnetic cell, which is twice as large as the crystal's primitive cell and folds its bands.", "The magnetic orders were compared without spin–orbit coupling, which is strong on Os, and can change which is lowest.", "r²SCAN can choose the wrong magnetic order, or give one to a crystal that really has none."], "caution": "Some of these results are doubtful; see the notes after them.", "values": {"formation_energy_eV_per_atom": -2.034, "energy_above_hull_meV_per_atom": 0, "cohesive_energy_eV_per_atom": 5.19, "band_gap_eV": 0.33, "gap_is_direct": true, "least_direct_gap_eV": 0.33, "density_g_per_cm3": 6.43, "volume_Å3_per_atom": 14.52, "magnetic_order": "antiferromagnetic", "kind_of_order_is_decided_in_this_method": true, "net_moment_μB_per_formula_unit": 0.0, "formation_energy_with_spin_orbit_eV_per_atom": -2.036, "band_gap_with_spin_orbit_eV": 0.35, "dimensions_of_bonding": 3, "is_polar": true, "nearest_neighbours_Å": {"O–H": 0.97, "Os–O": 1.79, "Ba–O": 2.67}, "neighbours": {"Ba": "11 O at 2.67 to 3.40 Å [1 more O at 3.51 Å]", "Os": "6 O (5 at 1.79 to 1.91 and 1 at 2.20 Å) [OsO₆ octahedron, uneven bonds, angles 77 to 101°]", "O1": "1 H at 0.97 Å, 1 Os at 2.20 Å and 2 Ba at 2.67 Å", "O2 and O5": "1 Os at 1.81 to 1.91 Å and 4 Ba at 2.75 to 3.07 Å", "O3": "1 Os at 1.79 Å and 2 Ba at 2.71 Å", "O4": "1 Os at 1.81 Å and 4 Ba (2 at 2.76 and 2 at 3.31 Å)", "H": "1 O at 0.97 Å, facing 1 O at 2.13 Å (O–H···O 167°)"}, "shortest_distances_of_other_pairs_Å": {"Ba–Os": 3.62}, "lowest_mixture_of_other_formulas": [{"formula": "Ba2OsO6", "space_group": "P-3m1", "share_of_atoms": 0.45, "formation_energy_eV_per_atom": -2.123, "structure_is_from": "our own calculations"}, {"formula": "Ba3Os2O9", "space_group": "R-3m", "share_of_atoms": 0.35, "formation_energy_eV_per_atom": -2.135, "structure_is_by_analogy": true}, {"formula": "Ba(OH)2·H2O", "space_group": "Pmc2_1", "share_of_atoms": 0.2, "formation_energy_eV_per_atom": -1.62, "structure_is_from": "the Materials Project"}], "energy_above_that_mixture_meV_per_atom": -8}, "structure": {"cell": {"a": 8.005, "b": 9.055, "c": 5.479, "beta": 133.03}, "sites": [["Ba", "4b", 0, 0.2367, 0], ["Os", "2a", 0.5013, 0, 0.5041], ["O", "2a", 0.1829, 0, 0.3986], ["O", "2a", 0.2842, 0, 0.0513], ["O", "2a", 0.6197, 0, 0.9236], ["O", "2a", 0.7565, 0, 0.5733], ["O", "4b", 0.4972, 0.2108, 0.5021], ["H", "2a", 0.1889, 0, 0.5813]], "relaxed_in": "r²SCAN", "before_relaxation": {"source": "a calculated one from the Alexandria database", "space_group": "Cm", "cell": {"a": 8.136, "b": 9.197, "c": 5.546, "beta": 132.77}, "sites": [["Ba", "4b", 0, 0.2352, 0], ["Os", "2a", 0.4979, 0, 0.5023], ["O", "2a", 0.1806, 0, 0.3942], ["O", "2a", 0.2845, 0, 0.0494], ["O", "2a", 0.6126, 0, 0.9212], ["O", "2a", 0.755, 0, 0.5793], ["O", "4b", 0.4924, 0.2103, 0.4989], ["H", "2a", 0.192, 0, 0.5819]]}}, "notes_on_the_results": {"notes": ["Through its 11 O, Ba shares faces with 6 Ba and 3 Os, an edge with 1 Os, and corners with 10 Ba. Through its 6 O, Os shares faces with 6 Ba, and edges with 2 Ba.", "The relaxed crystal is itself among the listed phases, one from Alexandria.", "Spin–orbit coupling changes the gap by at most a third, and on average narrows the direct gaps by under a third of the least one, so the bands are taken not to be inverted by it.", "Without a U, the gap in r²SCAN of a compound with moments on an open d shell can be several times too narrow."]}, "run_times": {"relaxation_and_ground_state": ["The learned potential PET-MAD, first guess at the structure, which DFT may not use (10 atoms): 12 s on 4 vCPUs (Intel Xeon).", "r²SCAN single point, 3 runs (10 atoms): from 17 s (128 k-points, light settings) to 32 s (128 k-points, spin-polarised, light settings) on 4 vCPUs (Intel Xeon), summing to 73 s.", "r²SCAN single point, 8 runs (spin-polarised): from 8 s (20 atoms, 64 k-points, light settings) to 36 s (20 atoms, 128 k-points) on 16 vCPUs, summing to 2.4 min.", "r²SCAN relaxation (10 atoms, 128 k-points, spin-polarised, 7 steps): 15 s on 16 vCPUs (Intel Xeon).", "r²SCAN single point with band energies, 3 runs (20 atoms, spin-polarised): from 11 s (128 k-points, bands at 5 k-points) to 31 s (128 k-points, bands at 149 k-points) on 16 vCPUs, summing to 54 s.", "r²SCAN+SOC single point with band energies, 2 runs (20 atoms, 45 k-points): 34 s (bands at 12 k-points) and 60 s (with a search for the band edges over many further k-points) on 16 vCPUs (Intel Xeon).", "Together these used 88 vCPU-minutes."]}}